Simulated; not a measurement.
{"formula": "AgMnP2Se6", "space_group": "C2", "property": "electric field gradients and quadrupole couplings", "method": {"name": "r²SCAN+rVV10", "program": "dft", "known_error": "In our tests on 74 crystals, none a known magnet or with a U, 83 quadrupole couplings lay typically 10% from the measured ones, but small ones can be far off, and in four salts with nearly degenerate d orbitals Fe's Mössbauer splittings were mostly 1.6 to 3 times too large."}, "notes": ["The gradients are for atoms at rest. Vzz is the tensor's principal value of largest size. A coupling is the size of eQVzz/h, for the isotope's tabulated quadrupole moment Q (Stone, IAEA, INDC(NDS)-0833, 2021). A site's number counts its element's sites in the structure's order.", "The gradients are those of the magnetic state, whose order, uneven filling of the orbitals or slight distortion can give a site a gradient or an asymmetry that the structure's symmetry forbids. Where it makes a site's atoms differ, the largest is given. An NQR line leaves out the hyperfine field of that order, which would split it.", "The remaining notes are on the crystal's structure and ground state.", "Without a U, r²SCAN+rVV10 can turn an insulating sulfide or selenide with moments into a metal, as r²SCAN did GaV₄S₈ in our tests, though most such metals had no gap in HSE06 either.", "r²SCAN+rVV10 can give a metal moments that are too large, or that the real one lacks, and can choose the wrong order."], "caution": "Some of these results are doubtful; see the notes after them.", "values": {"sites": {"Ag": {"Vzz_1e21_V_per_m2": -1.3, "asymmetry": 0.21}, "Mn": {"Vzz_1e21_V_per_m2": -1.32, "asymmetry": 0.27, "Vzz_axis": "at 53° to its shortest bond (to Se)", "isotope": "55Mn", "quadrupole_coupling_size_MHz": 10.5, "highest_NQR_line_MHz": 3.12}, "P": {"Vzz_1e21_V_per_m2": -0.36, "asymmetry": 0.39}, "Se1": {"Vzz_1e21_V_per_m2": 41.4, "asymmetry": 0.09}, "Se2": {"Vzz_1e21_V_per_m2": 41.1, "asymmetry": 0.18}, "Se3": {"Vzz_1e21_V_per_m2": 41.1, "asymmetry": 0.1}}}, "structure": {"cell": {"a": 6.338, "b": 11.036, "c": 7.018, "beta": 106.5}, "sites": [["Ag", "2a", 0, 0, 0], ["Mn", "2a", 0, 0.3327, 0], ["P", "4c", 0.0527, 0.6657, 0.1658], ["Se", "4c", 0.2269, 0.4946, 0.2576], ["Se", "4c", 0.2347, 0.3254, 0.7474], ["Se", "4c", 0.2491, 0.1791, 0.2548]], "relaxed_in": "r²SCAN+rVV10", "starting_structure": "a calculated one, made by putting other elements into a structure from the Materials Project or the Crystallography Open Database and relaxing it with the learned potential PET-OMat"}, "ground_state": {"method": "r²SCAN+rVV10", "program": "dft", "energy_above_hull_meV_per_atom": 0, "magnetic_order": "ferromagnetic"}, "notes_on_the_results": {"notes": ["By Löwdin's projections, Mn's d orbitals hold 5.36 electrons, and dxy + dx²−y² − (dxz + dyz)/2 − dz² is −0.03, with z along the axis of Vzz. These counts move charge from anions to cations, so they compare only between sites with like neighbours, and to about 0.03 electron. A positive imbalance makes Vzz more positive, but uneven p orbitals, which aren't counted, often outweigh it.", "At Ag, P, Se1, Se2 and Se3, a coarser mesh of k-points may change the gradient by up to a quarter, or by 0.04 × 10²¹ V/m² where it is small."]}, "run_times": {"this_property": ["r²SCAN+rVV10 single point with electric field gradients, 2 runs (10 atoms, spin-polarised): 2.9 min (900 k-points) and 7.5 min (1,859 k-points) on 16 vCPUs (AMD EPYC).", "r²SCAN+rVV10 single point (10 atoms, 8×8×8 k-mesh, spin-polarised): 3.0 min on 16 vCPUs (AMD EPYC).", "Together these used 3.6 vCPU-hours."]}}